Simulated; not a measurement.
{"material": "MoTeSe on CdPSe₃", "family": "stacked monolayers of unlike semiconductors", "design": {"first": "CdPSe3", "second": "MoTeSe"}, "what": "The band offsets of one monolayer on another. The barrier for an electron is the second sheet's conduction edge less the first's, and for a hole the first's valence edge less the second's. Where a sheet's two faces are of different elements, the one named last faces the other sheet. A polar sheet's free structure may be given either way up. No sheet's stability was tested. Structures are Cartesian, in Å.", "method": "Each free sheet is relaxed in r²SCAN+rVV10 within its structure type, after a rough relaxation in PBEsol. Its band edges against the vacuum are HSE06's, with r²SCAN's shift by spin–orbit coupling. A slightly strained common cell, relaxed in r²SCAN+rVV10, adds the dipole that joining makes. It stands for a twisted or incommensurate stack, on which the spacing and binding depend. The sheets' mixing of states and screening of each other are left out, as are excitons, and an alloy is one ordered cell. All is in VASP, without spin polarisation.", "check_against_measurements": {"summary": "No barrier for electrons was scored against a measurement in this family. Five between dichalcogenides of Mo, W or Pt were missed by 0.07 eV on average (Baranowski 2017, Li 2021, Catanzaro 2023, Zhao 2024, Zhang 2025). The one that was found for another sheet, from MoS₂ into BN, is converted from two measurements for holes that disagree (Xing 2020, Huberich 2026), and the calculation is 1.3 eV under their mean. The barrier for holes failed its check, mostly through doubtful measurements that it missed by up to 2.8 eV, as from WSe₂ into SnS₂ (Zribi 2019). It was 0.4 to 0.5 eV too small into BN from three dichalcogenides (Ulstrup 2019, Sushko 2020, Magorrian 2022), and 0.4 too large from MoSe₂ into PbI₂ (Xiao 2020). From WS₂ into GaS it is 0.97 eV, against 0.58 for stoichiometric GaS and 0.92 for a sulphur-poor film (Lu 2021). The least change below is a guess from those misses. No binding energy was checked.", "properties": {"barrier for electrons": {"bar": "unchecked", "least_change_taken_as_resolved": "0.6 eV"}}, "failed": {"barrier for holes": "an error in a change of 1.12 eV, against a bar of 0.35 and 1.07 for predicting no change, mostly through three doubtful measurements among nine"}}, "caution": "Some of these results are doubtful; see the notes after them.", "first": {"name": "CdPSe3", "formula": "CdPSe3", "structure_type": "a honeycomb of cations around pairs of P, like FePS₃", "edges_against_the_facing_vacuum_eV": {"r2SCAN": {"valence": -5.884, "conduction": -4.01}, "HSE06": {"valence": -6.225, "conduction": -3.851}, "HSE06_with_spin_orbit_shift": {"valence": -6.217, "conduction": -3.848}}, "edges_in_this_cell's_zone": ["K", "Γ"], "gap_eV": 2.368, "least_direct_gap_eV": 2.608, "vacuum_rise_from_far_to_facing_side_eV": 0.0, "before_relaxing": {"symbols": ["Cd", "Cd", "Se", "Se", "Se", "Se", "Se", "Se", "P", "P"], "cell": [[6.65399, 0.0, 0.0], [-3.326995, 5.762524, 0.0], [0.0, 0.0, 17.541777]], "positions": [[0.0, 0.0, 8.876897], [3.326995, 1.920841, 8.66488], [-1.003358, 1.968342, 7.0], [1.120682, 2.036079, 10.541777], [-1.120682, 5.647286, 7.0], [-2.124039, 3.773946, 10.541777], [1.003358, 5.715023, 10.541777], [2.124039, 3.90942, 7.0], [0.0, 3.841683, 7.637101], [0.0, 3.841683, 9.904676]]}, "relaxed": {"symbols": ["Cd", "Cd", "Se", "Se", "Se", "Se", "Se", "Se", "P", "P"], "cell": [[6.523914, 1e-06, 0.0], [-3.261958, 5.649875, 0.0], [0.0, 0.0, 17.546954]], "positions": [[0.0, 0.0, 8.832811], [3.261957, 1.883292, 8.714143], [-1.013118, 1.935481, 7.0], [1.079222, 1.973647, 10.546954], [-1.079223, 5.559521, 7.0], [-2.09234, 3.728418, 10.546954], [1.013117, 5.597686, 10.546954], [2.09234, 3.804749, 7.0], [-0.0, 3.766584, 7.644017], [-0.0, 3.766584, 9.902937]]}}, "second": {"name": "MoTeSe", "formula": "MoTeSe", "structure_type": "trigonal prisms, like MoS₂", "edges_against_the_facing_vacuum_eV": {"r2SCAN": {"valence": -5.721, "conduction": -4.343}, "HSE06": {"valence": -5.924, "conduction": -4.208}, "HSE06_with_spin_orbit_shift": {"valence": -5.808, "conduction": -4.215}}, "edges_in_this_cell's_zone": ["K", "K"], "gap_eV": 1.592, "least_direct_gap_eV": 1.592, "vacuum_rise_from_far_to_facing_side_eV": 0.82, "before_relaxing": {"symbols": ["Se", "Mo", "Te"], "cell": [[3.3536, 0.0, 0.0], [-1.6768, 2.904303, 0.0], [0.0, 0.0, 17.613473]], "positions": [[-0.0, 1.936202, 7.0], [0.0, 0.0, 8.674731], [-0.0, 1.936202, 10.613473]]}, "relaxed": {"symbols": ["Se", "Mo", "Te"], "cell": [[3.423682, 0.0, 0.0], [-1.711841, 2.964995, 0.0], [0.0, 0.0, 17.458476]], "positions": [[-0.0, 1.976664, 7.0], [-0.0, 0.0, 8.606471], [-0.0, 1.976664, 10.458476]]}}, "alignment": "type I, with both carriers lowest in MoTeSe", "barriers_from_first_into_second_eV": {"electron": -0.284, "hole": -0.492}, "stack": {"principal_strains": [[-0.0266, -0.0266], [0.0289, 0.0289]], "spacing_A": 3.511, "rigid_binding_meV_per_A2": 15.42, "rise_of_second_sheet_by_the_dipole_eV": 0.083, "before_relaxing": {"symbols": ["Cd", "Cd", "Se", "Se", "Se", "Se", "Se", "Se", "P", "P", "Cd", "Cd", "Se", "Se", "Se", "Se", "Se", "Se", "P", "P", "Cd", "Cd", "Se", "Se", "Se", "Se", "Se", "Se", "P", "P", "Cd", "Cd", "Se", "Se", "Se", "Se", "Se", "Se", "P", "P", "Se", "Mo", "Te", "Se", "Mo", "Te", "Se", "Mo", "Te", "Se", "Mo", "Te", "Se", "Mo", "Te", "Se", "Mo", "Te", "Se", "Mo", "Te", "Se", "Mo", "Te", "Se", "Mo", "Te", "Se", "Mo", "Te", "Se", "Mo", "Te", "Se", "Mo", "Te", "Se", "Mo", "Te"], "cell": [[12.700917, 0.0, 0.0], [-6.350459, 10.999316, 0.0], [0.0, 0.0, 24.28143]], "positions": [[0.0, 0.0, 8.832811], [3.17523, 1.833219, 8.714143], [-0.986181, 1.884021, 7.0], [1.050528, 1.921172, 10.546954], [-1.050528, 5.411706, 7.0], [-2.036709, 3.629288, 10.546954], [0.986181, 5.448856, 10.546954], [2.03671, 3.703589, 7.0], [0.0, 3.666439, 7.644017], [0.0, 3.666439, 9.902937], [-3.17523, 5.499658, 8.832811], [-0.0, 7.332877, 8.714143], [-4.161411, 7.383679, 7.0], [-2.124701, 7.42083, 10.546954], [-4.225758, 10.911364, 7.0], [-5.211939, 9.128946, 10.546954], [-2.189048, 10.948514, 10.546954], [-1.13852, 9.203247, 7.0], [-3.175229, 9.166097, 7.644017], [-3.175229, 9.166097, 9.902937], [6.350459, -0.0, 8.832811], [9.525688, 1.833219, 8.714143], [5.364277, 1.884021, 7.0], [7.400987, 1.921172, 10.546954], [5.29993, 5.411706, 7.0], [4.313749, 3.629288, 10.546954], [7.33664, 5.448856, 10.546954], [8.387169, 3.703589, 7.0], [6.350459, 3.666439, 7.644017], [6.350459, 3.666439, 9.902937], [3.175229, 5.499658, 8.832811], [6.350458, 7.332877, 8.714143], [2.189048, 7.383679, 7.0], [4.225757, 7.42083, 10.546954], [2.124701, 10.911364, 7.0], [1.13852, 9.128946, 10.546954], [4.16141, 10.948514, 10.546954], [5.211939, 9.203247, 7.0], [3.175229, 9.166097, 7.644017], [3.175229, 9.166097, 9.902937], [7.148955, 5.810674, 13.822954], [7.637452, 7.784911, 15.429425], [7.148955, 5.810674, 17.28143], [8.125949, 2.426269, 13.822954], [8.614446, 4.400506, 15.429425], [8.125949, 2.426269, 17.28143], [2.752483, 10.041181, 13.822954], [9.591439, 1.016101, 15.429425], [2.752483, 10.041181, 17.28143], [3.729477, 6.656776, 13.822954], [4.217974, 8.631012, 15.429425], [3.729477, 6.656776, 17.28143], [4.706471, 3.272371, 13.822954], [5.194968, 5.246607, 15.429425], [4.706471, 3.272371, 17.28143], [-0.666994, 10.887282, 13.822954], [6.171962, 1.862202, 15.429425], [-0.666994, 10.887282, 17.28143], [0.309999, 7.502877, 13.822954], [0.798496, 9.477114, 15.429425], [0.309999, 7.502877, 17.28143], [1.286993, 4.118472, 13.822954], [1.77549, 6.092709, 15.429425], [1.286993, 4.118472, 17.28143], [2.263987, 0.734067, 13.822954], [2.752484, 2.708304, 15.429425], [2.263987, 0.734067, 17.28143], [-3.109478, 8.348978, 13.822954], [-2.620981, 10.323215, 15.429425], [-3.109478, 8.348978, 17.28143], [-2.132484, 4.964573, 13.822954], [-1.643988, 6.93881, 15.429425], [-2.132484, 4.964573, 17.28143], [11.545426, 1.580168, 13.822954], [-0.666994, 3.554405, 15.429425], [11.545426, 1.580168, 17.28143], [6.171961, 9.195079, 13.822954], [0.31, 0.17, 15.429425], [6.171961, 9.195079, 17.28143]]}, "relaxed": {"symbols": ["Cd", "Cd", "Se", "Se", "Se", "Se", "Se", "Se", "P", "P", "Cd", "Cd", "Se", "Se", "Se", "Se", "Se", "Se", "P", "P", "Cd", "Cd", "Se", "Se", "Se", "Se", "Se", "Se", "P", "P", "Cd", "Cd", "Se", "Se", "Se", "Se", "Se", "Se", "P", "P", "Se", "Mo", "Te", "Se", "Mo", "Te", "Se", "Mo", "Te", "Se", "Mo", "Te", "Se", "Mo", "Te", "Se", "Mo", "Te", "Se", "Mo", "Te", "Se", "Mo", "Te", "Se", "Mo", "Te", "Se", "Mo", "Te", "Se", "Mo", "Te", "Se", "Mo", "Te", "Se", "Mo", "Te"], "cell": [[12.700917, 0.0, 0.0], [-6.350459, 10.999316, 0.0], [0.0, 0.0, 24.535543]], "positions": [[-0.000379, -0.00013, 8.878469], [3.174217, 1.830752, 8.762463], [-1.002461, 1.85256, 7.005814], [1.06893, 1.892927, 10.643816], [-1.068246, 5.441659, 7.004047], [-2.073513, 3.623364, 10.628441], [1.000698, 5.48563, 10.630102], [2.071258, 3.702679, 7.004151], [0.000212, 3.666495, 7.675502], [0.000496, 3.665897, 9.960545], [9.528438, 5.49911, 8.870364], [-0.000369, 7.333528, 8.765195], [-4.179898, 7.353688, 7.004248], [-2.102789, 7.384909, 10.629819], [-4.2444, 10.94115, 7.007706], [-5.241737, 9.127832, 10.641913], [-2.172073, 10.975865, 10.633725], [-1.102268, 9.203308, 7.004462], [-3.174053, 9.164773, 7.675504], [-3.173851, 9.163602, 9.959086], [6.348194, -0.001846, 8.872553], [9.527186, 1.832422, 8.762682], [5.344667, 1.851474, 7.0], [7.405915, 1.884067, 10.622119], [5.283332, 5.443181, 7.000455], [4.271486, 3.637191, 10.610733], [7.358104, 5.472512, 10.61632], [8.423086, 3.702017, 7.002991], [6.349136, 3.664961, 7.666025], [6.347632, 3.663763, 9.945607], [3.174447, 5.501817, 8.869227], [6.349955, 7.335168, 8.760999], [2.171034, 7.354241, 7.006207], [4.248026, 7.396626, 10.622984], [2.106647, 10.943493, 7.003959], [1.104818, 9.131558, 10.638249], [4.183159, 10.981888, 10.639017], [5.247068, 9.204819, 7.004565], [3.174747, 9.168954, 7.674435], [3.175747, 9.172171, 9.958268], [7.145743, 5.816739, 14.15549], [7.635122, 7.791062, 15.719392], [7.149737, 5.813049, 17.535543], [8.133207, 2.430933, 14.1475], [8.616938, 4.404292, 15.720547], [8.130132, 2.425698, 17.533516], [2.752901, 10.037447, 14.136245], [9.595173, 1.014567, 15.714631], [2.752103, 10.040686, 17.529751], [3.725617, 6.648148, 14.146863], [4.215755, 8.628931, 15.716087], [3.726145, 6.656747, 17.533505], [4.713625, 3.267126, 14.153705], [5.193487, 5.244836, 15.724729], [4.706389, 3.268895, 17.535417], [-0.660747, 10.888092, 14.136591], [6.17771, 1.859519, 15.720941], [-0.665889, 10.885313, 17.531409], [0.307045, 7.502278, 14.133233], [0.799412, 9.475223, 15.713753], [0.309068, 7.502941, 17.529977], [1.289807, 4.114477, 14.138627], [1.771391, 6.090211, 15.715926], [1.285014, 4.116633, 17.529927], [2.265494, 0.731402, 14.134052], [2.752147, 2.704664, 15.717083], [2.262598, 0.732173, 17.529267], [-3.114108, 8.355169, 14.13902], [-2.619272, 10.325332, 15.714157], [-3.10916, 8.351755, 17.531056], [-2.132944, 4.97315, 14.138324], [-1.645344, 6.942684, 15.714861], [-2.130111, 4.966048, 17.530698], [11.545424, 1.581205, 14.131341], [-0.667808, 3.554653, 15.711812], [11.547034, 1.580499, 17.527787], [6.164553, 9.194338, 14.137255], [0.30892, 0.170414, 15.710836], [6.169753, 9.198107, 17.530568]]}}, "notes_on_the_results": {"warnings": ["One barrier is too near zero for this method to settle the type of alignment."]}, "run_times": ["r²SCAN+rVV10 relaxation of a free sheet in VASP, on 5×5 k-points (10 atoms): 875 s on 16 vCPUs (AMD EPYC).", "r²SCAN and HSE06 bands of a free sheet in VASP, on 6×6 k-points (10 atoms): 151 s on 60 vCPUs (AMD EPYC).", "r²SCAN bands of a free sheet with spin–orbit coupling in VASP, on 6×6 k-points (10 atoms): 87 s on 60 vCPUs (AMD EPYC).", "r²SCAN+rVV10 relaxation of a free sheet in VASP, on 9×9 k-points (3 atoms): 276 s on 16 vCPUs (Intel Xeon).", "r²SCAN and HSE06 bands of a free sheet in VASP, on 18×18 k-points (3 atoms): 312 s on 16 vCPUs (Intel Xeon).", "r²SCAN bands of a free sheet with spin–orbit coupling in VASP, on 36×36 k-points (3 atoms): 416 s on 16 vCPUs (Intel Xeon).", "r²SCAN+rVV10 search for the stack's spacing in VASP, on 2×2 k-points (79 atoms): 1,506 s on 60 vCPUs (AMD EPYC).", "r²SCAN+rVV10 relaxation of the stack in VASP, on 2×2 k-points (79 atoms): 11,869 s on 60 vCPUs (AMD EPYC).", "r²SCAN+rVV10 energy and dipole of the stack in VASP, on 2×2 k-points (79 atoms): 958 s on 60 vCPUs (AMD EPYC).", "r²SCAN+rVV10 energy and dipole of the stack's lower sheet in VASP, on 2×2 k-points (40 atoms): 274 s on 60 vCPUs (AMD EPYC).", "r²SCAN+rVV10 energy and dipole of the stack's upper sheet in VASP, on 2×2 k-points (39 atoms): 475 s on 60 vCPUs (AMD EPYC)."]}